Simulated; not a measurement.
{"formula": "C13H18BrNO2", "space_group": "P2_1", "property": "refractive index and optical absorption", "method": {"name": "r²SCAN+rVV10 by independent particles, moved to HSE06's gap, without excitons, local fields, phonons or spin–orbit coupling", "program": "dft", "known_error": "In our tests on three crystals of molecules or rare-gas atoms the refractive index was 6 to 9% too high, partly because their relaxed cells are denser than the measured ones."}, "notes": ["Local fields, which are strong in a molecule or a molecular ion, would lower the index most along its bonds, and can halve the birefringence, though they hardly changed a carbonate's.", "The onsets rest on HSE06's gap, which is too narrow in such crystals, and leave out excitons, which lower a real edge and so take back much of that error, or reverse it. In our two tests, that gap lay 0.3 and 0.4 eV above the measured edge of absorption.", "Coordinates of k are in the reciprocal axes of the conventional cell.", "The remaining notes are on the crystal's structure and ground state.", "In a crystal of molecules, the gap in r²SCAN+rVV10 was typically 35 to 45% narrower than by G₀W₀ in our tests."], "values": {"refractive_index_at_long_wavelengths": 1.68, "electronic_permittivity": 2.83, "refractive_index_at_589_nm": 1.71, "refractive_index_at_589_nm_by_polarisation": {"at 12° from a": 1.65, "along b": 1.72, "at 19° from c": 1.77}, "birefringence_at_long_wavelengths": 0.104, "birefringence_at_589_nm": 0.119, "abbe_number": 34, "onset_of_direct_absorption_at_1_per_μm_eV": 5.27, "onset_above_band_gap_eV": 0.07, "onset_of_direct_absorption_at_10_per_μm_eV": 5.3, "direct_absorption_at_589_nm_per_μm": 0, "efficiency_of_an_ideal_solar_cell_0.5_μm_thick_by_direct_absorption_percent": 0.0}, "structure": {"cell": {"a": 6.861, "b": 7.366, "c": 12.872, "beta": 96.62}, "sites": [["C", "2a", 0.0041, 0, 0.2443], ["C", "2a", 0.0285, 0.3214, 0.8169], ["C", "2a", 0.0976, 0.0968, 0.4338], ["C", "2a", 0.1107, 0.969, 0.3544], ["C", "2a", 0.1464, 0.12, 0.191], ["C", "2a", 0.1417, 0.3456, 0.9245], ["C", "2a", 0.1995, 0.0719, 0.5324], ["C", "2a", 0.1952, 0.5998, 0.754], ["C", "2a", 0.2311, 0.8178, 0.3764], ["C", "2a", 0.2921, 0.6256, 0.8653], ["C", "2a", 0.3207, 0.9218, 0.5531], ["C", "2a", 0.336, 0.7952, 0.4746], ["C", "2a", 0.3345, 0.5045, 0.6873], ["H", "2a", 0.0076, 0.2169, 0.4195], ["H", "2a", 0.0577, 0.4243, 0.9759], ["H", "2a", 0.112, 0.7602, 0.1713], ["H", "2a", 0.1062, 0.2254, 0.7716], ["H", "2a", 0.1667, 0.7364, 0.7232], ["H", "2a", 0.1806, 0.2153, 0.9611], ["H", "2a", 0.2473, 0.3634, 0.1931], ["H", "2a", 0.1855, 0.1719, 0.5928], ["H", "2a", 0.2008, 0.7044, 0.9131], ["H", "2a", 0.248, 0.717, 0.3168], ["H", "2a", 0.2682, 0.4891, 0.6068], ["H", "2a", 0.3792, 0.3697, 0.7164], ["H", "2a", 0.4033, 0.9061, 0.6297], ["H", "2a", 0.395, 0.4713, 0.9943], ["H", "2a", 0.4306, 0.6782, 0.489], ["H", "2a", 0.4236, 0.3681, 0.8817], ["H", "2a", 0.433, 0.6933, 0.8665], ["H", "2a", 0.468, 0.5848, 0.6862], ["O", "2a", 0.1421, 0.2923, 0.2213], ["O", "2a", 0.2553, 0.0633, 0.1302], ["N", "2a", 0.3281, 0.4472, 0.9186], ["Br", "2a", 0.4734, 0.561, 0.1571]], "relaxed_in": "r²SCAN+rVV10", "starting_structure": "a measured one from the Crystallography Open Database"}, "ground_state": {"method": "r²SCAN+rVV10", "program": "dft", "energy_above_hull_meV_per_atom": 127, "magnetic_order": "none"}, "notes_on_the_results": {"notes": ["Every transition is moved up by 0.81 eV, which makes the least direct gap 5.27 eV, as in HSE06. The band gap in HSE06 is 5.20 eV, and without phonons nothing is absorbed between the two.", "The transition across r²SCAN+rVV10's least direct gap, at the zone-boundary point k = (0, 0, 0.5), is weak: its Kane energy 2|p|²/m is 0.31 eV, as a mean over polarisations. The first transition at that point whose mean Kane energy is 1 eV or more lies 0.17 eV higher. But absorption is strong just above that gap, so the transition across the least direct gap doesn't describe the edge.", "The polarisations' onsets lie close together: their spread, from where one reaches 1 per μm to where all do, is 0.03 eV.", "Up to 12 eV, the mean ε₂, smoothed by 0.1 eV, has peaks of 3.0 at 5.4 eV, 2.3 at 6.2 eV and 1.4 at 7.4 eV.", "The remaining notes are on the crystal's structure and ground state.", "Its volume ends 6% smaller than in the measured structure from which it began. The calculation leaves out thermal and zero-point expansion."]}, "run_times": {"this_property": ["HSE06 single point with band energies (70 atoms, 12 k-points, bands at 9 k-points): 77 s on 32 vCPUs (Intel Xeon).", "r²SCAN+rVV10 single point with independent-particle optics (70 atoms, 36 k-points, 18-point k-mesh for the optics, 256 bands, k·p interpolation between the k-points): 90 s on 16 vCPUs (Intel Xeon).", "r²SCAN+rVV10 single point with independent-particle optics (70 atoms, 36 k-points, 1 k-point for the optics, 103 empty bands): 75 s on 16 vCPUs (Intel Xeon).", "Together these used 85 vCPU-minutes."]}}